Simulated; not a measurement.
{"formula": "Bi2ZnO5", "space_group": "Pbca", "property": "orbital make-up of the electronic states", "method": {"name": "r²SCAN, with Löwdin's projections of the states", "program": "our DFT code", "known_error": "In our tests on 61 crystals, our DFT code and VASP agreed within 0.05 eV on a centre and 1 point on a share nine times in ten, but another choice of orbitals often changes a share by 10 to 60% of itself, and typically moves a centre by 0.1 eV, or by 0.3 for an early metal's d and 0.7 for a metal's p."}, "notes": ["Our DFT code projects the states on free atoms' orbitals, made orthogonal by Löwdin's method, and our own script averages over energy, so counts and shares are approximate.", "A shell's centre is the mean energy of the middle 80% of its filled states, over all its element's atoms, and its marks are the means around their 10% and 90% points. Its count includes its share of the bonds, so a formally empty shell has one too.", "What a shell has below the lowest energy that is counted, as in the 2s bands of N, O and F, is left out, so its count can be short.", "In our tests against measurement (in arXiv:1505.05245 and arXiv:2007.11150), r²SCAN put the d states of Zn and Cd 1.6 to 3.2 eV too high.", "Energies are from the valence-band top, and states are counted down to −12 eV, or −17 for Bi 6s and Zn 3d. A shell may have gaps between its marks, so its centre is a mean and needn't be a level. Weight in a distant band can pull a mark far out, and the centre too.", "The shares of the highest filled and the lowest empty state are means over any states that are degenerate with them. Those within 0.3 eV can differ, since a flatter band nearby can outweigh that state.", "The rest of the states lies in shells that aren't named, such as most elements' outer s, or in no orbital, as between the atoms. Most metals' empty p shells aren't projected on, so their neighbours' counts and shares take in part of that weight.", "These states are calculated without spin–orbit coupling, which would split Bi 6p.", "The remaining notes are on the crystal's structure and ground state.", "The gap of an oxide of Zn, Cd, In or tetravalent Sn in r²SCAN is often half the real one."], "caution": "The crystal's structure or ground state is in some doubt; see the notes after the results.", "values": {"filled_shells": {"Bi 6s": {"electrons_per_atom": 1.4, "centre_eV": -8.75, "lower_mark_eV": -10.1, "upper_mark_eV": -2.4}, "Bi 6p": {"electrons_per_atom": 1.2, "centre_eV": -3.9, "lower_mark_eV": -5.7, "upper_mark_eV": -1.6}, "Zn 3d": {"electrons_per_atom": 9.9, "centre_eV": -4.55, "lower_mark_eV": -5.5, "upper_mark_eV": -2.4}, "O 2p": {"electrons_per_atom": 5.0, "centre_eV": -2.58, "lower_mark_eV": -5.9, "upper_mark_eV": -0.8}}, "shares_within_0.3_eV_of_the_valence_band_top_percent": {"O 2p": 76, "Bi 6s": 12, "Bi 6p": 6, "Zn 3d": 4, "the rest": 2}, "shares_within_0.3_eV_of_the_conduction_band_bottom_percent": {"O 2p": 53, "Bi 6s": 24, "Bi 6p": 9, "Zn 3d": 1, "the rest": 13}, "shares_of_the_highest_filled_state_percent": {"O 2p": 76, "Bi 6s": 12, "Bi 6p": 5, "Zn 3d": 5, "the rest": 2}, "shares_of_the_lowest_empty_state_percent": {"O 2p": 49, "Bi 6s": 23, "Bi 6p": 12, "Zn 3d": 1, "the rest": 15}}, "structure": {"cell": {"a": 5.524, "b": 16.031, "c": 10.073}, "sites": [["Bi", "8c", 0.1117, 0.0631, 0.1172], ["Bi", "8c", 0.1135, 0.2503, 0.8639], ["Zn", "8c", 0.0532, 0.1007, 0.6411], ["O", "8c", 0.0267, 0.6767, 0.3091], ["O", "8c", 0.0901, 0.5098, 0.2249], ["O", "8c", 0.1772, 0.6366, 0.9938], ["O", "8c", 0.186, 0.6733, 0.7251], ["O", "8c", 0.184, 0.5524, 0.5163]], "relaxed_in": "r²SCAN", "starting_structure": "a calculated one from the Alexandria database"}, "ground_state": {"method": "r²SCAN", "program": "our DFT code", "energy_above_hull_meV_per_atom": 33, "magnetic_order": "none"}, "notes_on_the_results": {"notes": ["The remaining notes are on the crystal's structure and ground state.", "The ground state's band edges weren't searched for again with spin–orbit coupling, so its gap with that may be too wide."]}, "run_times": {"this_property": ["Our DFT code, r²SCAN single point with density of states (64 atoms, 54 k-points, 240-point k-mesh for the density of states): 5.0 min on 16 vCPUs (AMD EPYC)."]}}